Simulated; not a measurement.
{"formula": "U3Bi4", "space_group": "I-43d", "property": "orbital make-up of the electronic states", "method": {"name": "r²SCAN+rVV10, with Löwdin's projections of the states", "program": "our DFT code", "known_error": "In our tests on 61 crystals, our DFT code and VASP agreed within 0.05 eV on a centre and 1 point on a share nine times in ten, but another choice of orbitals often changes a share by 10 to 60% of itself, and typically moves a centre by 0.1 eV, or by 0.3 for an early metal's d and 0.7 for a metal's p."}, "notes": ["Our DFT code projects the states on free atoms' orbitals, made orthogonal by Löwdin's method, and our own script averages over energy, so counts and shares are approximate.", "A shell's centre is the mean energy of the middle 80% of its filled states, over all its element's atoms, and its marks are the means around their 10% and 90% points. Its count includes its share of the bonds, so a formally empty shell has one too.", "Energies are from the Fermi level, and states are counted down to −12 eV, or −17 for U 6d, Bi 6s and Bi 6p. A shell may have gaps between its marks, so its centre is a mean and needn't be a level. Weight in a distant band can pull a mark far out, and the centre too.", "In reality the 5f states of U are much changed by spin–orbit coupling and by correlation, which are left out, so their figures are only a rough guide.", "Densities of states are of both spins, and are converged to about 5%, except beside narrow peaks and in dips. Those at the Fermi level are averaged over about 0.1 eV, so beside a steep edge they take in its tail.", "The rest of the states lies in shells that aren't named, such as most elements' outer s, or in no orbital, as between the atoms. Most metals' empty p shells aren't projected on, so their neighbours' counts and shares take in part of that weight.", "The d shell of U is wide enough to take in part of the neighbours' states, so its weight in the filled states and at the Fermi level can be too high.", "These states are calculated without spin–orbit coupling, which would split Bi 6p.", "The remaining notes are on the crystal's structure and ground state.", "A partly filled 5f shell has several states in r²SCAN, and a calculation can end in one that is up to 0.1 eV per atom above the lowest, with another gap and another ranking of the magnetic orders. In our tests, r²SCAN's volumes for metals with moments on uranium ran from 4% too small to 7% too large.", "DFT can miss strong correlation in the 5f bands of uranium, so the real states at the Fermi level may be quite different.", "r²SCAN+rVV10 can give a metal moments that are too large, or that the real one lacks, and can choose the wrong order."], "caution": "The crystal's structure or ground state is in some doubt; see the notes after the results.", "structure": {"cell": {"a": 9.468}, "sites": [["U", "12a", 0.375, 0, 0.25], ["Bi", "16c", 0.0783, 0.0783, 0.0783]], "relaxed_in": "r²SCAN+rVV10", "starting_structure": "a calculated one from the Materials Project"}, "values": {"filled_shells": {"U 6d": {"electrons_per_atom": 2.5, "centre_eV": null, "lower_mark_eV": null, "upper_mark_eV": -0.5}, "U 5f": {"electrons_per_atom": 3.0, "centre_eV": -0.64, "lower_mark_eV": -1.6, "upper_mark_eV": -0.2}, "Bi 6s": {"electrons_per_atom": 1.6, "centre_eV": -10.68, "lower_mark_eV": -11.4, "upper_mark_eV": -8.7}, "Bi 6p": {"electrons_per_atom": 3.3, "centre_eV": -2.31, "lower_mark_eV": -4.0, "upper_mark_eV": -0.7}}, "states_at_the_fermi_level_per_eV_per_atom": 0.78, "mean_states_per_eV_per_atom_in_ranges_from_the_fermi_level": {"−1.5 to 0 eV": 1.49, "−0.3 to 0 eV": 1.03, "0 to 0.3 eV": 0.63, "0 to 1.5 eV": 1.45}, "shares_at_the_fermi_level_percent": {"U 5f": 53, "Bi 6p": 24, "U 6d": 19, "Bi 6s": 1, "the rest": 2}, "states_at_the_fermi_level_per_eV_per_atom_of_its_element": {"U 6d": 0.35, "U 5f": 0.96, "Bi 6s": 0.015, "Bi 6p": 0.33}}, "ground_state": {"method": "r²SCAN+rVV10", "program": "our DFT code", "energy_above_hull_meV_per_atom": 18, "magnetic_order": "antiferromagnetic", "kind_of_order_is_decided_in_this_method": false}, "notes_on_the_results": {"notes": ["Part of U 6d lies far down, among the s bands, which pull its lower mark down to −9.2 eV, and can pull its centre too, which comes out at −2.60 eV, so neither is given as a value.", "Within 1.5 eV of the Fermi level the density of states, per eV and atom and averaged over about 0.1 eV, is highest (3.44) at +1.30 eV. Within 1.5 eV of the Fermi level it is lowest (0.22) at +0.75 eV.", "The remaining notes are on the crystal's structure and ground state.", "The ground state's moments on uranium are the spins alone, without the orbital moments that spin–orbit coupling brings. The real moments on uranium, and their order, may be quite different, and in many such metals they vanish.", "The magnetic order is undecided, since the lowest states are too close to rank with confidence.", "In its magnetic order, a distortion strains the crystal by up to 0.8% and shifts atoms by up to 0.03 Å, which is averaged out in the structure that is given."]}, "run_times": {"this_property": ["Our DFT code, r²SCAN+rVV10 single point with density of states, with its SCF unconverged (14 atoms, 6×6×6 k-mesh, 10×10×10 k-mesh for the density of states, spin-polarised): 13 min on 16 vCPUs (AMD EPYC).", "Our DFT code, r²SCAN+rVV10 single point with density of states (14 atoms, 6×6×6 k-mesh, 10×10×10 k-mesh for the density of states, spin-polarised): 14 min on 32 vCPUs (AMD EPYC).", "Together these used 11 vCPU-hours."]}}